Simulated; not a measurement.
{"formula": "CsFeO2", "space_group": "Fd-3m", "property": "band gap", "method": {"name": "HSE06, without phonons or spin–orbit coupling", "program": "dft", "known_error": "In our tests on 44 magnetic insulators of 3d metals, HSE06 missed the measured gap, mostly an edge of absorption, by 0.7 eV on average, and was usually too wide."}, "notes": ["Excitations within a partly filled d shell can absorb light far below this gap.", "The remaining notes are on the crystal's structure and ground state.", "A real form can lie above another if it is made at high pressure or temperature. DFT can also misrank two forms, as r²SCAN puts rutile above anatase, and hcp Co above bcc.", "r²SCAN+U can choose the wrong magnetic order, or give one to a crystal that really has none."], "values": {"band_gap_eV": 4.98, "gap_type": "indirect", "valence_top_at": "X", "conduction_bottom_at": "Γ", "least_direct_gap_eV": 5.07, "least_direct_gap_at": "W", "sizes_of_the_largest_moments_within_atomic_spheres_μB": {"Fe": 3.69}}, "measured": ["Measured on CsFeO2 (Pbca): ordered moment 3.9 μB (for Fe, neutron powder diffraction)."], "structure": {"origin_choice": 2, "cell": {"a": 8.538}, "sites": [["Cs", "8a", 0.125, 0.125, 0.125], ["Fe", "8b", 0.375, 0.375, 0.375], ["O", "16d", 0.5, 0.5, 0.5]], "relaxed_in": "r²SCAN+U (U = 2.5 eV on Fe)", "starting_structure": "a calculated one from the Materials Project"}, "ground_state": {"method": "r²SCAN+U", "program": "dft", "energy_above_hull_meV_per_atom": 23, "band_gap_eV": 3.92, "magnetic_order": "antiferromagnetic"}, "notes_on_the_results": {"notes": ["The remaining notes are on the crystal's structure and ground state.", "The crystal lies 23 meV per atom above another structure of this formula, one from the Materials Project in space group Pbca."]}, "run_times": {"this_property": ["HSE06 single point with band energies (8 atoms, 3×3×3 k-mesh, bands at 4 k-points, spin-polarised): 22 s on 16 vCPUs (AMD EPYC)."]}}